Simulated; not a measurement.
{"formula": "PI3", "space_group": "P6_3", "property": "effective masses", "method": {"name": "r²SCAN+rVV10 without spin–orbit coupling or phonons, as the bare bands' conductivity masses, averaged over each edge's carriers at 300 K", "program": "The DFT code and BoltzTraP2 26.3.1"}, "notes": ["A carrier's mass is the harmonic mean over directions.", "The distance to the next band is the least at one k-point, among the states within 0.1 eV of the edge.", "Spin–orbit coupling on its heavy atoms can change the masses markedly.", "Coordinates of k are in the reciprocal axes of the conventional cell.", "The remaining notes are on the crystal's structure and ground state.", "A real form can lie above another if it is made at high pressure or temperature. DFT can also misrank two forms, as r²SCAN puts rutile above anatase, and hcp Co above bcc.", "In a crystal of molecules, the gap in r²SCAN+rVV10 was typically 35 to 45% narrower than by G₀W₀ in our tests.", "With spin–orbit coupling a gap in r²SCAN+rVV10 is usually too narrow, so it needn't be nearer the real one than the gap without."], "caution": "Some of these results are doubtful; see the notes after them.", "structure": {"cell": {"a": 7.066, "c": 7.301}, "sites": [["P", "2b", "1/3", "2/3", 0], ["I", "6c", 0.025, 0.3398, 0.8561]], "relaxed_in": "r²SCAN+rVV10", "starting_structure": "a calculated one from the Materials Project"}, "values": {"electron_mass_mₑ": 1.3, "electron_masses_by_direction_mₑ": {"in the ab plane": 1.1, "along c": 1.9}, "electron_density_of_states_mass_mₑ": 3.4, "effective_density_of_conduction_states_at_300_K_per_cm3": 1.6e+20, "conduction_bottom_at": "near k = (0.33, 0.33, 0.11)", "distance_to_the_next_conduction_band_eV": 0.0, "hole_mass_mₑ": 3.1, "hole_masses_by_direction_mₑ": {"in the ab plane": 6.1, "along c": 1.6}, "hole_density_of_states_mass_mₑ": 7.8, "effective_density_of_valence_states_at_300_K_per_cm3": 5.5e+20, "valence_top_at": "near k = (0.33, 0.33, 0.17)", "distance_to_the_next_valence_band_eV": 0.0}, "ground_state": {"method": "r²SCAN+rVV10", "program": "dft", "energy_above_hull_meV_per_atom": 12, "magnetic_order": "none"}, "notes_on_the_results": {"notes": ["The remaining notes are on the crystal's structure and ground state.", "Another structure of this formula, one built by analogy with a form of AsI₃, in space group R-3, lies 11 meV per atom below the crystal."], "on_the_method": {"known_error": "We have no test on crystals of molecules or on bands as narrow as its holes', whose masses depend strongly on the functional, and whose real carriers often hop as small polarons."}}, "run_times": {"this_property": ["r²SCAN+rVV10 single point with band energies, 2 runs (8 atoms, 4×4×4 k-mesh): 8 s (bands at 1 k-point) and 16 s (bands at 32 k-points) on 4 vCPUs (AMD EPYC).", "r²SCAN+rVV10 single point with band energies, 5 runs (8 atoms, 4×4×4 k-mesh): from 9 s (bands at 64 k-points) to 26 s (bands at 320 k-points) on 16 vCPUs (AMD EPYC), summing to 82 s.", "BoltzTraP2, band interpolation and Boltzmann transport (8 atoms, 8 bands, 492 irreducible k-points): 19 s on 4 vCPUs (AMD EPYC).", "Together these used 25 vCPU-minutes."]}}